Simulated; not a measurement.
{"formula": "Ba2CaMoO6", "space_group": "Fm-3m", "property": "Seebeck coefficient against doping and temperature", "of": {"carriers": "electrons"}, "method": {"name": "Boltzmann equation at a constant relaxation time, on r²SCAN's bands with spin–orbit coupling", "program": "The DFT code and BoltzTraP2 26.3.1"}, "notes": ["BoltzTraP2 interpolated the bands from 59 k-points that symmetry leaves distinct, and misses further points near the edges by about 1 meV.", "Each mass is that of one parabolic band with as many electrons and the same conductivity or Seebeck coefficient.", "While one sign of carrier conducts, the coefficient depends on how the relaxation time changes with energy, and not on its length. The second set of values has scattering in proportion to the density of states, which in doped crystals missed measurements by more, nearly always falling short, and sometimes had the wrong sign.", "The highest power factor is sought among the dopings of 10¹⁷ to 10²¹ per cm³ that give the coefficient the carriers' own sign, and leave the Fermi level within 0.5 eV of the gap.", "Doping only moves the Fermi level in the static crystal's bands, which is crude at 10²¹ per cm³. Phonon drag and polarons are left out, and whether the crystal can be so doped or so heated isn't calculated.", "The remaining notes are on the crystal's structure and ground state.", "The gap in r²SCAN is typically 20 to 30% too narrow, by our tests."], "caution": "Some of these results are doubtful; see the notes after them.", "structure": {"cell": {"a": 8.391}, "sites": [["Ba", "8c", 0.25, 0.25, 0.25], ["Ca", "4a", 0, 0, 0], ["Mo", "4b", 0.5, 0.5, 0.5], ["O", "24e", 0.2712, 0, 0]], "relaxed_in": "r²SCAN", "starting_structure": "a measured one from the Crystallography Open Database"}, "values": {"net_doping_per_cm3": [1e+18, 1e+19, 1e+20, 1e+21], "seebeck_coefficient_microvolt_per_K": {"300 K": [-600, -402, -212, -70], "600 K": [-693, -494, -299, -126], "900 K": [-743, -545, -348, -162]}, "seebeck_coefficient_with_scattering_by_density_of_states_microvolt_per_K": {"300 K": [-547, -350, -165, -38], "600 K": [-636, -438, -244, -76], "900 K": [-685, -487, -291, -107]}, "conductivity_over_relaxation_time_1e18_per_ohm_m_s": {"300 K": [0.029, 0.29, 2.9, 26], "600 K": [0.027, 0.27, 2.7, 25], "900 K": [0.024, 0.24, 2.4, 22]}, "fermi_level_above_the_conduction_band_bottom_eV": {"300 K": [-0.12, -0.06, 0.01, 0.15], "600 K": [-0.29, -0.17, -0.04, 0.13], "900 K": [-0.49, -0.31, -0.12, 0.09]}, "conductivity_mass_in_electron_masses": {"300 K": [0.96, 0.96, 0.97, 1.1], "600 K": [1.0, 1.0, 1.1, 1.1], "900 K": [1.2, 1.2, 1.2, 1.3]}, "seebeck_mass_in_electron_masses": {"300 K": [2.3, 2.3, 2.3, 2.4], "600 K": [2.3, 2.3, 2.3, 2.4], "900 K": [2.3, 2.3, 2.3, 2.3]}, "highest_power_factor_over_relaxation_time_1e10_W_per_m_K2_s": {"300 K": 15, "600 K": 39, "900 K": 57}, "doping_at_that_power_factor_per_cm3": {"300 K": 3e+20, "600 K": 8e+20, "900 K": 9e+20}, "seebeck_coefficient_at_that_power_factor_microvolt_per_K": {"300 K": -134, "600 K": -143, "900 K": -167}, "gap_of_these_bands_eV": 2.5}, "ground_state": {"method": "r²SCAN", "program": "dft", "energy_above_hull_meV_per_atom": 0, "magnetic_order": "none"}, "notes_on_the_results": {"notes": ["The bands have a gap of 2.50 eV, against a gap of 2.50 eV without spin–orbit coupling.", "Within 0.3 eV of their bottom, the conduction bands have minima at X (3 valleys). Valleys with a barrier of under 15 meV between them count as one."], "on_the_method": {"known_error": "In our only tests with gaps over 1 eV in r²SCAN, on three oxides and TiCoSb, whose gaps reach 2.2 eV, it fell short of all 14 measured coefficients, typically by a third."}}, "run_times": {"this_property": ["r²SCAN+SOC single point with band energies, 2 runs (10 atoms, 4×4×4 k-mesh): 8 s (bands at 20 k-points) and 13 s (bands at 71 k-points) on 16 vCPUs (AMD EPYC).", "BoltzTraP2, band interpolation and Boltzmann transport (10 atoms, 12 bands, 59 irreducible k-points): 7 s on 4 vCPUs (Intel Xeon).", "BoltzTraP2, band interpolation and search for valleys (10 atoms, 12 bands, 59 irreducible k-points): 3 s on 4 vCPUs (Intel Xeon).", "Together these used 6.3 vCPU-minutes."]}}